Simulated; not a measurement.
{"film": "amorphous In–Y oxide (In:Y = 5:1)", "defect": "one added H", "series": "Added H atoms in amorphous In–Y oxide (In:Y = 5:1), from site to site", "method": "Plane-wave PAW DFT in our DFT code, at the one k-point (¼, ¼, ¼) and at the film's own fixed lattice. r²SCAN found the structures, with the middle of a smooth cutoff at 330 eV in the searches and then at 540 eV. HSE06, DD-PBE0 and HISS are single points at those structures, at 510 eV. DD-PBE0 has 1/ε∞ = 0.248 of exact exchange, by the film's calculated ε∞, and HISS is a double range-separated hybrid. An even number of electrons was relaxed without spin, and then tested for a lower magnetic state in r²SCAN, but in the hybrids only at saddles with a narrow gap. \"HSE06, relaxed\" is no single point, but has each structure converged again in HSE06. At each charge DFT relaxed starting structures about the site, and for a full shell that stayed there a learned potential proposed more. The lowest form at the site was taken, which needn't be the lowest in the cell. Where hops were searched, it then settled, step by step, into any lower minimum that it reaches with its electrons kept, either over less than 0.2 eV or, if that minimum is no hop away, by a way no higher than its lowest hop. Values are for the settled form unless they say otherwise. H was searched throughout one sphere, of radius 3.5 Å about an O, so its forms lie at different places. At +1 it's a hydroxyl. At −1 it was searched as H⁻ on metal, and separately as a hydroxyl beside two electrons that metals trap within 4.2 Å of the H, and a level takes the lower of those in each method unless it says otherwise. That second search mostly began by drawing two metals together as the O between them made way, or by making room for a lone pair on any Sn, Sb or Ge. It had no learned potential, hops or settling, so how fast its form arises is unknown, and charge 0 wasn't started from it. A formation energy has the Fermi level at the conduction edge, counts O from ½O₂ and H from ½H₂ at rest, and has Kumagai and Oba's correction for a charge's images. A level (q/q′) is the Fermi level at which those charges tie. Levels are counted from the same method's conduction edge in the perfect cell, with its atoms at rest, so a negative one is in the gap and a positive one in the band. That edge is at Γ, from a 2×2×2 mesh. Electrons that spread over more than a quarter of the atoms are the band's, and give no value. Atoms' shares and charges, lengths and harmonic wavenumbers are r²SCAN's. A free energy adds the ideal gas and three modes for each atom that comes or goes, and no other change in the film's vibrations or edges. To see whether the glass itself had relaxed, each full shell's form was undone, with any missing O put back in the best of up to 25 holes. A form one hop away wasn't, and may include such a gain. It's the end of one of the lowest few hops, and others may end lower. A metal counts as bonded to O and to H within 2.65 and 2.45 Å for In and 2.95 and 2.7 Å for Y. A bond to O is broken or made if it passes that by 0.15 Å on both sides. Coordinates are in Å from the O, the vacant site, the H or the middle of two H.", "film's_making": "The film is modelled by 6 cubic and periodic cells of 150 atoms, with no surface and no hydrogen of their own. They're fully oxidised (In at +3, Y at +3), so no cation dopes them, and they have no carriers. A learned potential cooled each from a melt, at 30 K/ps from 1,900 to 700 K, at no pressure. Its cations began mixed at random, and cells so small can't show whether they would separate. 2 more of this film's cells were dropped for beginning to crystallise. r²SCAN relaxed the cells to zero pressure, though a cube keeps a shear stress, mostly of 1 to 2 GPa, and aged them: it put a vacancy (neutral, and +2) or a proton at each O, or a hydride beside each metal atom, relaxed, undid that and relaxed again, and kept forms that were over 0.04 eV lower with no O–O or metal–metal bond. A wider search can still find lower ones. A sputtered or ALD film isn't made so, and its structure may differ.", "known_errors": "A random sample of defects was repeated, across some tens of amorphous oxides of In or Sn with various other cations. At the same structures, 34 r²SCAN levels differed in VASP by 0.03 eV, and 70 formation energies by 0.05 (root mean squares; 2 and 4% of the gap). From each method's conduction edge, 136 levels lay on average 0.53 eV higher in r²SCAN than in the RPA with G₀W₀'s edge, and 0.38 higher in HSE06 (20 and 14% of G₀W₀'s gap). DD-PBE0's and HISS's differed from the RPA's by 2 and 4% of it (root mean squares), though their gaps are 19 and 23% wider. None of those was a one-electron level, or that of a hydroxyl's own search. At 16 sites in ten oxides with other cations than In, Ga and Zn, about 50% more starts were added to r²SCAN's search for a hydroxyl at −1. Fourteen kept their energy within 0.05 eV. One came out 0.09 eV higher, and one 0.74 lower, which lowers its level by about a third of r²SCAN's gap. The following tests are of the same methods in amorphous In–Ga–Zn oxides. At 34 sites r²SCAN's search was repeated with twice the effort and another seed. Of their 60 forms, 49 kept their energy within 0.05 eV. Seven came out lower, by up to 0.4 eV (about 30% of r²SCAN's gap), and four higher, by up to 0.75. Forms in five compositions were relaxed again in cells eight times as large, in r²SCAN at the lower cutoff and with no new search. Some bare vacancies then gave their electrons to the band, and fell by 0.4 to 1.5 eV (30% of r²SCAN's gap or more), so the small cell can hold forms that a film wouldn't. They were all three neutral ones whose filled level lay within 0.3 eV of the conduction edge, three of 13 from there to 0.7, and seven of nine at +1 within 0.6, but none of 13 deeper forms. With electrons kept at the defect, 39 levels moved by 0.05 eV (root mean square; 4% of that gap), and 81 formation energies by 0.06, but 20 others, in which more than five atoms move over 0.5 Å, by 0.18 (15%). Those tests were made before the hydroxyl was searched at −1. With about twice the starts its energy stayed within 0.05 eV at 17 of 24 sites, fell at six, by up to 0.3 eV (about 25% of r²SCAN's gap), and rose at one, by 0.4. A site then also starts from the whole cell's other minima, which lowered about one in eight, by a median of 0.3 eV and up to 1.2. Others may be missed by as much. In cells eight times as large, 20 forms with two electrons trapped beside one H were relaxed again too. Five of the nine whose filled level lay over r²SCAN's conduction edge or within 0.3 eV of it gave them to the band, but none of 11 deeper ones. With their electrons kept, their levels moved by 0.05 eV (root mean square; 3% of r²SCAN's gap). With the hydroxyl, 13 r²SCAN levels differed in VASP by 0.02 eV (2% of the gap), and 11 lay on average 0.57 eV over the RPA's, HSE06's 0.36 over, DD-PBE0's 0.04 under and HISS's 0.06 over (19, 12, 1 and 2% of G₀W₀'s gap). The correction for images puts its whole charge at the H, which by a model of two point charges lowers its level by about 0.02 eV.", "lab_check": "Nothing that this method gives for defects in this film has been checked against measurements. Against six measured amorphous oxides with Sn or Mg, HSE06's gaps were on average 31% too narrow, and HISS's and DD-PBE0's 12 and 15% off (root mean squares). What follows is of the same method in oxides of In, Ga and Zn alone. We found no measured thermodynamic level or formation energy of this defect in an amorphous film, so those and their trends with composition are unchecked. r²SCAN and HSE06 make H a shallow donor in crystalline ZnO, In₂O₃ and β-Ga₂O₃, as H or muonium is observed to be, while DD-PBE0 and HISS put its (+1/−1) level 0.3 eV under β-Ga₂O₃'s conduction edge. In dense amorphous InGaZnO₄ each method makes the lowest H⁺ stabler than the lowest H⁻ up to the conduction edge, in all eight cells, and in HSE06 no neutral atom was stable at any of 58 sites, as measured carriers and muons imply. A hydroxyl beside two trapped electrons, which was searched after that check, is stabler than the cell's lowest H⁺ at the edge in one of them in DD-PBE0 and HISS, and in none in r²SCAN or HSE06. With no bar set, H⁻'s filled level there (at the 50 or so sites where it stood out from the valence band) was on average 27% shallower in HSE06 than a measured state that grows with H but may be OH's, and 3 to 6% deeper in HISS and DD-PBE0. Five of hydrogen's harmonic wavenumbers in crystalline ZnO and In₂O₃ were 5.3% from measured ones in r²SCAN (root mean square, with the stretches' anharmonicity taken out), which just misses our bar of 5%. HSE06's gap of amorphous InGaZnO₄ is 21% under measured ones, and DD-PBE0's and HISS's are 8 to 9% over.", "cell": {"atoms": "In50 Y10 O90", "side_Å": 12.67, "film's_density_g/cm³": 6.63}, "site": "cell 3, site 62, an O that was chosen at random, apart from its cell's others", "cell's_gap_eV": {"r²SCAN": 1.58, "HSE06": 2.48, "DD-PBE0": 3.16, "HISS": 3.34, "HSE06, relaxed": 2.54}, "calculated_static_permittivity_in_the_correction": 16.1, "charges": [{"charge": "+1", "starting_structures": "53, of which 13 went to another place or bonding", "hydrogen_is": "a hydroxyl", "hydrogen": [{"nearest_O_Å": 0.984, "next_O_Å": 1.92, "between_those_O_Å": 2.89, "nearest_O's_metals": "In at 2.21 Å (5 O), In at 2.34 Å (6 O), In at 2.48 Å (6 O)", "Bader_charge_e": 0.57}], "from_the_chosen_site_Å": 2.74, "film's_change": {"furthest_move": "O by 0.58 Å", "move_over_0.5_Å": "1 O", "bonds_broken": "1 In–O", "bonds_made": "1 In–O"}, "atoms_within_3.5_Å_xyz": "H 0.00 0.00 0.00; O 0.63 -0.76 0.05; O -0.89 1.71 0.01; In -0.07 -1.46 2.02; In -1.05 0.98 -2.08; In 2.36 0.70 -0.96; O -0.53 -1.05 -2.46; O 2.16 1.40 1.03; O -0.06 0.61 2.76; In 0.06 -2.67 -1.17; O 0.96 1.83 -2.09; In 0.33 2.39 1.69; O -0.60 -3.16 0.85", "H's_wavenumbers_cm⁻¹": [3358, 1085, 824], "formation_energy_eV": {"r²SCAN": -0.86, "HSE06": -0.76, "DD-PBE0": -0.46, "HISS": -0.49, "HSE06, relaxed": -0.73}, "of_which_the_images'_correction_in_r²SCAN_eV": 0.08, "to_add_for_a_free_energy_eV": {"for its H, against 0.05 bar of H₂": {"100 °C": 0.44, "250 °C": 0.57}}}, {"charge": "0", "searched_without": "any start from the hydroxyl beside trapped electrons, which with one electron may be a form too, and the lowest", "starting_structures": "2, of which 2 gave electrons to the conduction band", "no_form": "r²SCAN found none here, and the hybrids weren't tried."}, {"charge": "−1", "searched_as": "H⁻ on metal", "starting_structures": "45, of which 6 went to another place or bonding and 8 gave electrons to the conduction band", "hydrogen_is": "H on metal", "hydrogen": [{"nearest_O_Å": 2.39, "its_metals": "In at 1.81 Å (5 O), In at 2.29 Å (5 O), In at 2.31 Å (4 O)", "Bader_charge_e": -0.45}], "from_the_chosen_site_Å": 2.54, "film's_change": {"furthest_move": "O by 0.76 Å", "move_over_0.5_Å": "1 O", "bonds_broken": "1 In–O", "bonds_made": "1 In–O"}, "atoms_within_3.5_Å_xyz": "H 0.00 0.00 0.00; In 1.58 0.81 0.34; In -1.12 -0.56 1.92; In 0.86 -1.90 -0.98; O -0.37 -0.90 -2.18; O -2.10 -1.32 0.24; O 2.08 -1.44 0.58; O 0.87 0.09 2.50; O 0.79 2.26 -1.20; O -1.61 1.48 1.90; Y -0.83 1.68 -2.79; Y -2.61 -1.05 -1.95; O 3.18 0.55 -1.20; O -2.78 1.38 -1.57; O -0.56 -2.63 2.21; In -2.73 2.14 0.38", "H's_wavenumbers_cm⁻¹": [1522, 828, 716], "highest_filled_Kohn–Sham_level_with_over_8%_on_H,_where_near_or_over_the_valence_edge_eV": {"r²SCAN": -1.05, "HSE06": -1.82, "DD-PBE0": -2.49, "HISS": -2.56, "HSE06, relaxed": -1.85}, "formation_energy_eV": {"r²SCAN": 1.39, "HSE06": 1.32, "DD-PBE0": 1.01, "HISS": 1.06, "HSE06, relaxed": 1.28}, "of_which_the_images'_correction_in_r²SCAN_eV": 0.06, "to_add_for_a_free_energy_eV": {"for its H, against 0.05 bar of H₂": {"100 °C": 0.31, "250 °C": 0.43}}}, {"charge": "−1", "searched_as": "a hydroxyl beside two trapped electrons", "starting_structures": "91, of which 47 gave electrons to the conduction band, 10 trapped their charge elsewhere in the film and 10 went to another place or bonding. The structure given was relaxed from a minimum of another search in this cell", "hydrogen_is": "a hydroxyl", "hydrogen": [{"nearest_O_Å": 1.002, "next_O_Å": 1.54, "between_those_O_Å": 2.53, "nearest_O's_metals": "In at 2.21 Å (6 O), Y at 2.40 Å (7 O), In at 2.46 Å (4 O), Y at 2.91 Å (7 O)", "Bader_charge_e": 0.6}], "trapped_electrons": {"of_the_highest_filled_level": "In with 4 O has 21% (and gains 0.67 e), In with 5 O has 13% (and gains 0.38 e)", "closest_of_those_metals": "In–In at 2.76 Å, against 3.11 in the perfect film"}, "from_the_chosen_site_Å": 3.16, "film's_change": {"furthest_move": "O by 1.18 Å", "move_over_0.5_Å": "3 O", "bonds_broken": "3 In–O and 1 Y–O", "bonds_made": "5 In–O"}, "atoms_within_3.5_Å_xyz": "H 0.00 0.00 0.00; O 0.64 0.54 -0.55; O -1.15 -0.86 0.57; In -0.45 -0.23 2.43; Y -1.87 -0.56 -1.54; In 1.86 -1.52 -1.13; In 2.44 1.21 0.54; O -1.92 1.86 -1.18; O -0.77 1.82 2.30; O 2.87 -1.00 0.65; Y 0.13 2.14 -2.27; O 1.67 0.47 2.60; In -0.84 -3.00 0.75; In -1.80 2.61 0.76; O 0.29 -2.24 2.49; O -0.77 0.28 -3.33; O 1.84 2.83 -0.85; O 1.06 -3.31 -0.30", "H's_wavenumbers_cm⁻¹": [2882, 1228, 941], "trapped_electrons'_Kohn–Sham_level_eV": {"r²SCAN": -0.17, "HSE06": -0.66, "DD-PBE0": -1.31, "HISS": -1.12, "HSE06, relaxed": -0.81}, "formation_energy_eV": {"r²SCAN": 0.51, "HSE06": 0.44, "DD-PBE0": 0.14, "HISS": 0.39, "HSE06, relaxed": 0.39}, "of_which_the_images'_correction_in_r²SCAN_eV": 0.05, "to_add_for_a_free_energy_eV": {"for its H, against 0.05 bar of H₂": {"100 °C": 0.43}}, "relaxed_at_+1,_in_r²SCAN_at_the_lower_cutoff": {"over_the_form_given_at_+1_eV": 0.13, "film's_furthest_atom_from_its_first_place_Å": 0.85}}], "level_(+1/−1)_from_the_conduction_edge_eV": {"r²SCAN": 0.69, "HSE06": 0.6, "DD-PBE0": 0.3, "HISS": 0.44, "HSE06, relaxed": 0.56}, "that_level_with_each_form_at_−1_eV": {"searched as H⁻ on metal": {"r²SCAN": 1.12, "HSE06": 1.04, "DD-PBE0": 0.74, "HISS": 0.77, "HSE06, relaxed": 1.0}, "searched as a hydroxyl beside two trapped electrons": {"r²SCAN": 0.69, "HSE06": 0.6, "DD-PBE0": 0.3, "HISS": 0.44, "HSE06, relaxed": 0.56}}, "stable_charge_at_the_conduction_edge,_before_any_hop": {"r²SCAN": "+1", "HSE06": "+1", "DD-PBE0": "+1", "HISS": "+1", "HSE06, relaxed": "+1"}, "those_methods_agree_on_it": true, "notes": ["In the first form at −1, the film doesn't go back once the defect is undone, but in r²SCAN stays 0.08 eV over where it began.", "In the second form at −1, in r²SCAN, the highest filled level lies over the conduction edge or within 0.3 eV of it, so in a larger cell the band may take its electrons."], "note_on_the_runs": "A run of rough relaxations has up to four, with the time of all and the steps of the longest.", "run_times": ["rough r²SCAN relaxations of a search, in our DFT code, 57 runs (150 to 151 atoms): 99 to 2,441 s each on 4 vCPUs (AMD EPYC, AMD EPYC 9755, Intel Xeon).", "relaxations with a learned potential, and not DFT, 2 runs (151 atoms): 3 s each on one shared H100.", "r²SCAN relaxation and single point, in our DFT code, 6 runs (150 to 151 atoms): 188 to 772 s each on 8 vCPUs (AMD EPYC, AMD EPYC 9755, Intel Xeon).", "single points in HSE06, DD-PBE0, HISS, with the search for lower states, in our DFT code, 4 runs (150 to 151 atoms): 39 to 87 s each on one H100.", "HSE06 relaxation and single point, in our DFT code, 4 runs (150 to 151 atoms): 19 to 24 s each on one H100.", "r²SCAN force constants by finite differences, in our DFT code, 3 runs (151 atoms): 151 to 527 s each on 8 vCPUs (AMD EPYC, AMD EPYC 9755).", "the molecule H₂ in each method, in our DFT code (2 atoms): 56 s on one H200.", "single points in r²SCAN, HSE06, DD-PBE0, HISS, with the search for lower states, in our DFT code (150 atoms): 125 s on one H100.", "single points in HSE06, with the search for lower states, in our DFT code (150 atoms): 41 s on one H100."]}